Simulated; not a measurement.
{"formula": "Sc4Co2RhGa", "space_group": "R-3m", "property": "magnetic moments under pressure", "method": {"name": "r²SCAN, from cells of slightly less and more volume with the shape and atoms relaxed, at 0 K", "program": "dft", "known_error": "In our tests of r²SCAN on three strongly magnetic metals, the net moment's fall with pressure was within 12% of the measured one in two of them, but three times too small in YFe₂, and in 29 crystals whose d ln m/d ln V was 1 or more, another meta-GGA found no magnetic order in half, and typically differed by a factor of two in the rest."}, "notes": ["The remaining notes are on the crystal's structure and ground state.", "r²SCAN puts the magnetic metals Cr, Fe and Co too low in energy beside many of their compounds, so one that has been made can seem unstable, most of all where that element is among its competing phases.", "r²SCAN can give a metal moments that are too large, or that the real one lacks, and can choose the wrong order."], "structure": {"cell": {"a": 4.562, "c": 22.425}, "sites": [["Sc", "6c", 0, 0, 0.1215], ["Sc", "6c", 0, 0, 0.3725], ["Co", "6c", 0, 0, 0.2481], ["Rh", "3a", 0, 0, 0], ["Ga", "3b", 0, 0, 0.5]], "relaxed_in": "r²SCAN", "starting_structure": "a calculated one from the Alexandria database"}, "values": {"log_moment_slope_with_log_volume": 1.2, "hydrostatic_bulk_modulus_GPa": 104}, "ground_state": {"method": "r²SCAN", "program": "dft", "energy_above_hull_meV_per_atom": 17, "magnetic_order": "antiferromagnetic"}, "notes_on_the_results": {"notes": ["With 2% less and more volume (steps of 0.02 in ln V), and the shape and atoms relaxed, in the same magnetic order, the pressure changes by +2.17 and −2.01 GPa, which is a bulk modulus of 104 GPa. Each 1% of volume changes a by 0.34% and c by 0.32%.", "The integral of the spin density's size, which is 0.65 μB per atom, changes by −2.46% when squeezed and by +2.35% when stretched, so d ln m/d ln V is 1.20."]}, "run_times": {"this_property": ["r²SCAN relaxation in a fixed cell, 5 runs (16 atoms, 432 k-points, spin-polarised): from 20 s (1 step) to 2.7 min (4 steps) on 16 vCPUs, summing to 5.3 min."]}}